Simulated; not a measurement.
{"formula": "Fr2NiI5", "space_group": "I4mm", "property": "magnetic ground state among collinear orders", "method": {"name": "r²SCAN+U+rVV10 (U = 2.4 eV on Ni)", "program": "dft", "known_error": "On oxides and halides with a U in our tests, it told rightly whether a magnet has a net moment or is an antiferromagnet in 158 of 184, missed measured ordered moments by 0.3 μB on average, and gave an order to 10 of 11 that really have none."}, "notes": ["The moments are spins alone, and a site's is that within a sphere whose radius is about 0.4 of its atom's shortest bond.", "A label such as I2 counts that element's sites, in the structure's order.", "The values with spin–orbit coupling rest on a further run, with no atom moved and the spins started along c. All the others leave it out.", "Nearly all the compounds of Fr from which the hull is built are copies of like elements' compounds, so a missing competing phase is likelier than usual.", "In our tests on five chlorides and bromides, the gap in r²SCAN with a U was up to 1.5 eV too narrow.", "With spin–orbit coupling a gap in r²SCAN+U+rVV10 is usually too narrow, so it needn't be nearer the real one than the gap without."], "caution": "Some of these results are doubtful; see the notes after them.", "structure": {"cell": {"a": 8.192, "c": 10.856}, "sites": [["Fr", "4b", 0, 0.5, 0], ["Ni", "2a", 0, 0, 0.2109], ["I", "2a", 0, 0, 0.9649], ["I", "8c", 0.2249, 0.2249, 0.251]], "relaxed_in": "r²SCAN+U+rVV10 (U = 2.4 eV on Ni)", "starting_structure": "a guess, made by putting other elements into another crystal's structure, with its cell estimated from like compounds, by learned potentials and a fit to DFT's volumes"}, "values": {"magnetic_order": "ferromagnetic", "kind_of_order_is_decided_in_this_method": true, "net_moment_μB_per_formula_unit": 1.0, "magnetisation_T": 0.032, "site_moments_μB": {"Ni": 1.29, "I2": -0.05}, "with_spin_orbit": {"sizes_of_spin_moments_μB": {"Ni": 1.31}, "net_spin_moment_μB_per_formula_unit": 1.08}, "without_it_on_the_same_k_points": {"sizes_of_spin_moments_μB": {"Ni": 1.29}, "net_spin_moment_μB_per_formula_unit": 1.0}, "list_of_orders": [{"order": "parallel spins", "energy_meV_per_magnetic_atom": 0}, {"order": "spins opposed in 1/4 of the Ni–Ni pairs at 7.94 Å", "energy_meV_per_magnetic_atom": 6.9}, {"order": "spins opposed in half of the Ni–Ni pairs at 7.94 Å", "energy_meV_per_magnetic_atom": 14.7}, {"order": "spins opposed in all of the Ni–Ni pairs at 7.94 Å", "energy_meV_per_magnetic_atom": 22}]}, "ground_state": {"method": "r²SCAN+U+rVV10", "program": "dft", "energy_above_hull_meV_per_atom": 90}, "notes_on_the_results": {"notes": ["By their coarse meshes of k-points, the list's energies can be several meV off.", "This is the lowest state found from five collinear starts. The list's distances and energies, per Ni, are from rougher runs with fewer k-points, on the structure relaxed from parallel spins. With the two compared states relaxed and with the full k-points, the best other state of short period (spins opposed in half of the pairs at 7.94 Å) lies 13.9 meV per Ni higher. An order that turns over less often, as with two layers up and two down, or unevenly, as with one spin in four, lies closer to parallel spins, at +6.4 meV per Ni with the full k-points, but isn't counted as the best other state. The list leaves out the state without moments, which lies at +650.", "The electrons with a U may settle in several states, and this is the lowest that a search found in this cell."]}}